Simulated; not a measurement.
{"formula": "Ba2In4Ga3Ge", "space_group": "P-4m2", "property": "orbital make-up of the electronic states", "method": {"name": "r²SCAN, with Löwdin's projections of the states", "program": "our DFT code", "known_error": "In our tests on 61 crystals, our DFT code and VASP agreed within 0.05 eV on a centre and 1 point on a share nine times in ten, but another choice of orbitals often changes a share by 10 to 60% of itself, and typically moves a centre by 0.1 eV, or by 0.3 for an early metal's d and 0.7 for a metal's p."}, "notes": ["Our DFT code projects the states on free atoms' orbitals, made orthogonal by Löwdin's method, and our own script averages over energy, so counts and shares are approximate.", "A shell's centre is the mean energy of the middle 80% of its filled states, over all its element's atoms, and its marks are the means around their 10% and 90% points. Its count includes its share of the bonds, so a formally empty shell has one too.", "Energies are from the Fermi level, and states are counted down to −17 eV. A shell may have gaps between its marks, so its centre is a mean and needn't be a level. Weight in a distant band can pull a mark far out, and the centre too.", "Densities of states are of both spins, and are converged to about 5%, except beside narrow peaks and in dips. Those at the Fermi level are averaged over about 0.1 eV, so beside a steep edge they take in its tail.", "The rest of the states lies in shells that aren't named, such as most elements' outer s, or in no orbital, as between the atoms. Most metals' empty p shells aren't projected on, so their neighbours' counts and shares take in part of that weight.", "The empty d shell of Ba is projected on for the shares, and not for the counts.", "The d shell of Ba is wide enough to take in part of the neighbours' states, so its weight at the Fermi level can be too high.", "These states are calculated without spin–orbit coupling, which would split Ba 5p and In 5p."], "structure": {"cell": {"a": 4.874, "c": 11.151}, "sites": [["Ba", "2g", 0, 0.5, 0.2572], ["In", "1a", 0, 0, 0], ["In", "1b", 0.5, 0.5, 0], ["In", "2g", 0, 0.5, 0.6252], ["Ga", "1c", 0.5, 0.5, 0.5], ["Ga", "2g", 0, 0.5, 0.8682], ["Ge", "1d", 0, 0, 0.5]], "relaxed_in": "r²SCAN", "starting_structure": "a calculated one from the Alexandria database"}, "values": {"filled_shells": {"Ba 5p": {"electrons_per_atom": 5.9, "centre_eV": -14.15, "lower_mark_eV": -14.3, "upper_mark_eV": -13.6}, "In 5s": {"electrons_per_atom": 1.1, "centre_eV": -5.81, "lower_mark_eV": -9.2, "upper_mark_eV": -2.2}, "In 5p": {"electrons_per_atom": 2.1, "centre_eV": -3.38, "lower_mark_eV": -8.8, "upper_mark_eV": -0.8}, "Ga 4s": {"electrons_per_atom": 1.2, "centre_eV": -6.33, "lower_mark_eV": -9.0, "upper_mark_eV": -2.5}, "Ga 4p": {"electrons_per_atom": 2.4, "centre_eV": -2.84, "lower_mark_eV": -7.7, "upper_mark_eV": -0.6}, "Ge 4s": {"electrons_per_atom": 1.5, "centre_eV": -8.14, "lower_mark_eV": -10.2, "upper_mark_eV": -2.7}, "Ge 4p": {"electrons_per_atom": 2.9, "centre_eV": -2.91, "lower_mark_eV": -7.1, "upper_mark_eV": -0.8}}, "states_at_the_fermi_level_per_eV_per_atom": 0.22, "mean_states_per_eV_per_atom_in_ranges_from_the_fermi_level": {"−1.5 to 0 eV": 0.39, "−0.3 to 0 eV": 0.29, "0 to 0.3 eV": 0.25, "0 to 1.5 eV": 0.43}, "shares_at_the_fermi_level_percent": {"Ga 4p": 30, "In 5p": 27, "Ba 5d": 14, "Ge 4p": 12, "In 5s": 6, "Ga 4s": 4, "Ge 4s": 3, "the rest": 4}, "states_at_the_fermi_level_per_eV_per_atom_of_its_element": {"Ba 5d": 0.15, "In 5s": 0.032, "In 5p": 0.14, "Ga 4s": 0.03, "Ga 4p": 0.22, "Ge 4s": 0.072, "Ge 4p": 0.27}}, "ground_state": {"method": "r²SCAN", "program": "our DFT code", "energy_above_hull_meV_per_atom": 40, "magnetic_order": "none"}, "notes_on_the_results": {"notes": ["Within 1.5 eV of the Fermi level the density of states, per eV and atom and averaged over about 0.1 eV, is highest (0.68) at +1.15 eV. Within 1.5 eV of the Fermi level it is lowest (0.22) at +0.05 eV."]}, "run_times": {"this_property": ["Our DFT code, r²SCAN single point with density of states, 2 runs (10 atoms, 196 k-points, 1,176-point k-mesh for the density of states): 38 s each on 16 vCPUs (AMD EPYC).", "Of these, the runs added for the analysis of the shells (methods run: r²SCAN) used 10 vCPU-minutes.", "Of these, the runs added for the analysis of the Fermi level (methods run: r²SCAN) used 10 vCPU-minutes.", "A calculation may also rest on runs that weren't added for it."]}}